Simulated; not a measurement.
{"film": "amorphous Si₄O₅N₂", "gas": "O₂", "method": "Plane-wave PAW DFT in VASP 6.6.1, at Γ, in fixed periodic cells with one neutral molecule or atom of the gas. The learned potential PET-MAD-S 1.6, with D3, proposed the sites and paths, and chose the optimiser's steps. It knows no spin, so it was shown N₂ in place of O₂. The search can therefore miss places where O₂ takes an electron from the film or reacts with it. Any structure here was then relaxed on r²SCAN+rVV10's own forces, with a cutoff of 400 eV and VASP's standard PAW datasets for most non-metals. Those settings also gave the vibrations, and leave multiple bonds such as N₂'s about 1% too long. Energies are single points at those structures, with more accurate datasets and a cutoff of 600 eV, in r²SCAN+rVV10, rev-vdW-DF2, PBE0-D3(BJ) and r²SCAN. The last lacks long-range dispersion, and any of them may prefer another site or path than the first's. O₂ is held in its triplet. Energies have no zero-point or thermal term, unless they say so.", "cells": "The film is modelled by 6 periodic cells, with no surface, which were chosen from 32 for a low energy, a wide gap and few dangling bonds. First learned NEP potentials quenched them from the melt at a median of about 4 K/ps and a chosen density, with springs against gas molecules, and the learned PET-MAD-S 1.6 annealed those. r²SCAN, in an earlier build of our DFT code, then aged each by keeping whichever of over 100 local disturbances lowered it, and r²SCAN+rVV10 relaxed it to zero stress. This case tried 5 of them, with their atoms relaxed again in VASP.", "check_against_measurements": "This case has no verdict of its own. r²SCAN+rVV10's medians, with zero-point energy, were compared with measurements by marks that were set beforehand. For He, Ne, H₂, O₂, Ar and N₂ in plain, melt-quenched amorphous SiO₂ they're 0.07 eV from silica glass's heats of solution on average, and five bind too strongly. That passes the mark of 0.1 eV, but is 64% of their mean size, so it shows little more than that they're small. SiO₂ of ordinary density that was built by bond switching does the same.", "known_errors": "These are in r²SCAN+rVV10, with percentages of the values' mean size. A case's cells scatter by 0.12 eV (33%) on average, as a standard deviation, so a median of five is itself rough. In cells of 22 films, nearly all of light elements, eight k-points, relaxing at the final settings, or single points in a second code (our DFT code) each moved the value by at most 0.006 eV (under 2%) on average, as did eight copies of the cell with one molecule, in the learned potential. A harder search from another seed found a site more than 0.05 eV lower in 1 of 30 cells, by 0.38 eV (57% of that one).", "film_alone": {"atoms_in_a_cell": {"N": 20, "O": 50, "Si": 40}, "density_g_per_cm3": 2.5, "median_gap_at_Γ_eV": {"r²SCAN+rVV10": 4.25, "rev-vdW-DF2": 3.69, "PBE0-D3(BJ)": 6.07, "r²SCAN": 4.33}}, "definitions": "A cell's energy of solution is that of moving one molecule or atom from the vacuum to the lowest site found in that cell, and is negative where it binds. The gas has to stay whole, with no new covalent bond, though it may bind to a metal's ion, and H₂O, NH₃, HF and H₂ to any cation. The potential relaxed it from dozens of starts in each cell, and r²SCAN+rVV10 from the lowest few of those. A real film also has rare sites that cells so small lack, which could hold the first of a gas more tightly. The gas's vibrations are harmonic, with the film held. One whose force constant is negative or under 0.05 eV/Å² is listed as soft, and is raised to that wherever it's used. The film's strain energy is that of its atoms as they stand, with the gas taken away, minus the relaxed film's. Two of the film's atoms count as bonded up to 0.33 Å beyond their covalent radii's sum, but not a metal to a metal, Si or Ge, nor two cations that only share an edge. A bond is listed as broken or made only if their distance also changes by more than 0.5 Å.", "cells_with_a_value": 5, "free_gas_in_r²SCAN+rVV10": {"bonds_Å": [1.224], "wavenumbers_per_cm": [1640]}, "median_energy_of_solution_eV": {"r²SCAN+rVV10": -0.25, "rev-vdW-DF2": -0.12, "PBE0-D3(BJ)": -0.09, "r²SCAN": 0.02}, "methods_with_dispersion_agree": {"on_the_sign": true, "spread_eV": 0.16, "as_a_percent_of_r²SCAN+rVV10's": 64}, "r²SCAN+rVV10's_median_with_the_gas's_zero-point_energy_eV": -0.22, "by_cell": {"cell 1": {"energy_above_the_free_gas_eV": {"r²SCAN+rVV10": -0.31, "rev-vdW-DF2": -0.25, "PBE0-D3(BJ)": -0.22, "r²SCAN": -0.09}, "r²SCAN+rVV10": {"zero-point_energy_above_the_free_gas's_eV": 0.02, "gas's_wavenumbers_per_cm": [50, 60, 70, 80, 100, 1630], "gas's_bonds_Å": [1.224], "nearest_contacts_Å": "O···O 3.00, O···O 3.04, O···O 3.06, O···O 3.09, O···O 3.15, O···Si 3.15", "gas's_Bader_charge": -0.01, "gas's_share_of_its_free_spin": 0.99, "from_its_centre_to_the_untouched_film's_nearest_atom_Å": 3.04, "film's_largest_move_Å": "O 0.02", "film's_strain_energy_eV": 0.0, "film's_bonds_changed": "none", "gas's_atoms_from_its_centre_Å": "O 0.54 -0.11 -0.26; O -0.54 0.11 0.26", "film's_atoms_within_4_Å_of_that_centre": "O -0.78 2.21 -1.95; O 1.06 0.87 2.86; O -1.47 -2.17 -1.98; O 1.97 2.57 1.02; O -1.57 -2.71 1.41; O -2.34 -0.57 2.57; O 2.54 -2.44 0.09; Si -2.82 -1.69 1.50; O 3.52 -0.12 -0.89; N -3.39 -1.34 -0.09; Si -2.95 -1.52 -1.75; N -2.87 0.06 -2.53; Si -1.98 1.60 -2.87; Si 1.86 2.25 2.60; N 1.96 2.91 -1.80; Si 3.73 -1.34 0.18"}}, "cell 2": {"energy_above_the_free_gas_eV": {"r²SCAN+rVV10": -0.22, "rev-vdW-DF2": -0.1, "PBE0-D3(BJ)": -0.08, "r²SCAN": 0.03}, "r²SCAN+rVV10": {"zero-point_energy_above_the_free_gas's_eV": 0.04, "gas's_wavenumbers_per_cm": [40, 90, 100, 170, 180, 1630], "gas's_bonds_Å": [1.224], "nearest_contacts_Å": "O···O 2.77, O···O 2.83, O···O 2.84, O···O 2.86, O···O 3.00, O···Si 3.10", "gas's_Bader_charge": -0.02, "gas's_share_of_its_free_spin": 0.99, "from_its_centre_to_the_untouched_film's_nearest_atom_Å": 2.69, "film's_largest_move_Å": "O 0.08", "film's_strain_energy_eV": 0.02, "film's_bonds_changed": "none", "gas's_atoms_from_its_centre_Å": "O 0.59 -0.02 -0.17; O -0.59 0.02 0.17", "film's_atoms_within_4_Å_of_that_centre": "O 0.56 -1.47 2.28; O -0.24 2.49 -1.26; O -1.66 0.58 -2.33; O -0.18 -2.91 -0.45; O -0.95 0.43 2.95; Si -0.65 1.79 -2.70; Si 1.37 -2.94 -0.86; Si 2.11 -1.81 1.90; O 0.65 0.94 -3.18; O 1.48 -2.14 -2.28; O 2.92 -0.40 1.91; N 2.47 -2.57 0.42; Si 0.03 -0.68 3.60; Si 0.85 3.63 -0.85; O -2.71 -2.69 0.34; O 2.99 1.51 -2.15"}}, "cell 3": {"energy_above_the_free_gas_eV": {"r²SCAN+rVV10": -0.33, "rev-vdW-DF2": -0.27, "PBE0-D3(BJ)": -0.23, "r²SCAN": -0.09}, "r²SCAN+rVV10": {"zero-point_energy_above_the_free_gas's_eV": 0.02, "gas's_wavenumbers_per_cm": ["soft", 50, 70, 90, 130, 1630], "gas's_bonds_Å": [1.225], "nearest_contacts_Å": "O···O 2.94, O···O 3.03, O···O 3.08, O···N 3.19, O···O 3.28, O···O 3.30", "gas's_Bader_charge": -0.02, "gas's_share_of_its_free_spin": 0.99, "from_its_centre_to_the_untouched_film's_nearest_atom_Å": 2.97, "film's_largest_move_Å": "O 0.02", "film's_strain_energy_eV": 0.0, "film's_bonds_changed": "none", "gas's_atoms_from_its_centre_Å": "O 0.56 -0.19 0.14; O -0.56 0.19 -0.14", "film's_atoms_within_4_Å_of_that_centre": "O 0.07 0.62 2.92; O 1.85 0.44 -2.58; N 0.50 -1.80 -2.62; O -1.55 -2.91 -0.92; O -0.62 -3.04 1.58; O 3.48 0.41 -0.44; O 0.42 3.22 1.49; Si -1.01 -2.50 -2.37; Si -1.93 -3.00 0.62; O -2.23 1.95 2.10; N -3.06 -1.72 0.94; Si -1.49 1.01 3.20; Si 0.97 -0.51 -3.61; Si 3.24 -0.16 -1.95; O -3.13 2.22 -0.45; O -2.11 -1.45 -2.95; O -2.28 -0.37 3.23; Si 1.72 -2.88 -2.14"}}, "cell 4": {"energy_above_the_free_gas_eV": {"r²SCAN+rVV10": -0.25, "rev-vdW-DF2": -0.12, "PBE0-D3(BJ)": -0.09, "r²SCAN": 0.02}, "r²SCAN+rVV10": {"zero-point_energy_above_the_free_gas's_eV": 0.04, "gas's_wavenumbers_per_cm": [60, 100, 120, 150, 170, 1630], "gas's_bonds_Å": [1.223], "nearest_contacts_Å": "O···O 2.77, O···O 2.87, O···O 2.88, O···O 2.91, O···O 2.96, O···O 2.96", "gas's_Bader_charge": -0.03, "gas's_share_of_its_free_spin": 0.99, "from_its_centre_to_the_untouched_film's_nearest_atom_Å": 2.67, "film's_largest_move_Å": "O 0.08", "film's_strain_energy_eV": 0.02, "film's_bonds_changed": "none", "gas's_atoms_from_its_centre_Å": "O 0.07 -0.47 0.38; O -0.07 0.47 -0.38", "film's_atoms_within_4_Å_of_that_centre": "O 1.91 1.24 1.52; O -2.89 -0.46 0.18; O -1.75 -1.11 -2.08; O -2.05 1.47 1.57; O 1.16 -1.37 -2.57; O -0.50 -3.05 -0.97; Si -2.92 -0.22 -1.43; O 1.38 1.45 -2.71; Si 1.80 0.29 2.85; O 1.05 -3.06 1.17; O -0.58 3.39 0.91; Si 1.06 0.04 -3.45; Si 2.81 2.22 0.54; Si -3.33 0.55 1.37; O 3.10 1.66 -0.93; O -2.92 1.36 -1.76; Si -0.25 -3.71 0.45; Si -1.80 -2.72 -1.87; N 0.39 0.14 3.83; Si -1.48 2.86 2.12; O -0.48 0.24 -3.85; N 2.43 -1.34 2.75"}}, "cell 5": {"energy_above_the_free_gas_eV": {"r²SCAN+rVV10": -0.22, "rev-vdW-DF2": -0.12, "PBE0-D3(BJ)": -0.08, "r²SCAN": 0.04}, "r²SCAN+rVV10": {"zero-point_energy_above_the_free_gas's_eV": 0.03, "gas's_wavenumbers_per_cm": [60, 80, 90, 130, 150, 1630], "gas's_bonds_Å": [1.225], "nearest_contacts_Å": "O···O 2.81, O···O 2.85, O···O 2.85, O···O 2.90, O···O 2.97, O···O 2.97", "gas's_Bader_charge": -0.03, "gas's_share_of_its_free_spin": 0.99, "from_its_centre_to_the_untouched_film's_nearest_atom_Å": 2.77, "film's_largest_move_Å": "O 0.07", "film's_strain_energy_eV": 0.02, "film's_bonds_changed": "none", "gas's_atoms_from_its_centre_Å": "O 0.46 0.19 -0.36; O -0.46 -0.19 0.36", "film's_atoms_within_4_Å_of_that_centre": "O 0.98 -2.61 -0.36; O -1.57 2.11 -1.37; N 1.47 -1.16 2.53; O -3.13 0.19 -0.43; O 1.52 1.50 2.50; Si -2.61 0.92 -1.79; O 2.65 2.02 0.17; Si 0.80 0.28 3.25; O -0.85 0.32 3.25; O -2.00 -0.28 -2.71; O 2.29 0.58 -2.51; O 0.48 3.53 -0.30; Si 0.01 -3.64 0.44; Si 2.57 -2.57 -0.68; O 3.28 -1.74 0.46; O -0.27 -3.22 2.00; Si 3.11 -1.17 1.95; Si 2.95 1.76 1.77; O -1.38 -3.61 -0.33; Si -1.05 3.62 -1.14; Si 2.12 3.28 -0.65"}}}, "run_times": ["r²SCAN+rVV10 relaxation and vibrations of the free gas, in VASP (2 atoms): 442 s on 16 vCPUs (AMD EPYC).", "single points in r²SCAN+rVV10, then rev-vdW-DF2, then r²SCAN, then PBE0-D3(BJ), in VASP, 16 runs (2 to 112 atoms): 340 to 3,231 s each on 16 vCPUs (AMD EPYC, Intel Xeon).", "r²SCAN+rVV10 relaxation of the film alone, in VASP, 10 runs (110 atoms): 214 to 521 s each on 16 vCPUs (AMD EPYC, Intel Xeon).", "the search for sites and paths with the learned potential PET-MAD-S 1.6, 5 runs (112 atoms): 2,225 to 6,018 s each on 16 vCPUs (AMD EPYC, Intel Xeon).", "r²SCAN+rVV10 relaxation of the gas at a site, in VASP, 15 runs (112 atoms): 277 to 1,250 s each on 16 vCPUs (AMD EPYC, Intel Xeon).", "r²SCAN+rVV10 search for the saddle at a top, in VASP, 10 runs (112 atoms): 657 to 1,943 s each on 16 vCPUs (AMD EPYC, Intel Xeon).", "r²SCAN+rVV10 relaxations from both sides of the highest top, in VASP, 5 runs (112 atoms): 995 to 4,442 s each on 16 vCPUs (AMD EPYC, Intel Xeon).", "single points in r²SCAN+rVV10, in VASP, 10 runs (110 atoms): 231 to 431 s each on 16 vCPUs (AMD EPYC, Intel Xeon).", "r²SCAN+rVV10 vibrations of the gas in the held film, in VASP, 10 runs (112 atoms): 1,108 to 2,183 s each on 16 vCPUs (AMD EPYC, Intel Xeon)."]}